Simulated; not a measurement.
{"formula": "Y5ZnSi2", "space_group": "I4/mcm", "property": "electric field gradients and quadrupole couplings", "method": {"name": "r²SCAN", "program": "dft", "known_error": "In our tests on 74 crystals, 83 quadrupole couplings of various elements lay typically 10% from the measured ones, and within 25% four times in five, though small ones can be far off."}, "notes": ["The gradients are for atoms at rest. Vzz is the tensor's principal value of largest size. A coupling is the size of eQVzz/h, for the isotope's tabulated quadrupole moment Q (Stone, IAEA, INDC(NDS)-0833, 2021). A site's number counts its element's sites in the structure's order."], "caution": "Some of these results are doubtful; see the notes after them.", "structure": {"cell": {"a": 7.519, "c": 14.173}, "sites": [["Y", "4c", 0, 0, 0], ["Y", "16l", 0.1731, 0.6731, 0.1422], ["Zn", "4a", 0, 0, 0.25], ["Si", "8h", 0.3782, 0.8782, 0]], "relaxed_in": "r²SCAN", "starting_structure": "a guess, made by putting other elements into a known structure and scaling its cell"}, "values": {"sites": {"Y1": {"Vzz_1e21_V_per_m2": 10.9, "asymmetry": 0.0}, "Y2": {"Vzz_1e21_V_per_m2": 1.63, "asymmetry": 0.93}, "Zn": {"Vzz_1e21_V_per_m2": -0.68, "asymmetry": 0.0, "Vzz_axis": "along c (towards a neighbouring Y)", "isotope": "67Zn", "quadrupole_coupling_size_MHz": 2.02, "highest_NQR_line_MHz": 0.605}, "Si": {"Vzz_1e21_V_per_m2": 2.71, "asymmetry": 0.43}}}, "ground_state": {"method": "r²SCAN", "program": "dft", "energy_above_hull_meV_per_atom": 44, "magnetic_order": "none"}, "notes_on_the_results": {"notes": ["At Y1, Y2 and Si, a coarser mesh of k-points may change the gradient by up to a quarter, or by 0.04 × 10²¹ V/m² where it is small.", "Where the asymmetry is near 1, Vzz's sign and axis say little."]}, "run_times": {"this_property": ["r²SCAN single point with electric field gradients (16 atoms, 600 k-points): 16 s on 16 vCPUs (AMD EPYC).", "r²SCAN single point with electric field gradients (16 atoms, 245 k-points): 26 s on 4 vCPUs (AMD EPYC).", "Together these used 6.0 vCPU-minutes."]}}